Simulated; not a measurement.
{"series": "Crystals of Cu with 2 ligands bound by 2 N", "what_changes": "the ligands, or the crystal's form", "about": "These values are gathered from the members' own records, and the series may have further members that aren't given here. A pair of members is compared in the methods that have both. The methods disagree on it if two put it in opposite orders, each by more than any stated margin, and it's otherwise too close to tell if one is within that margin. Signs are counted likewise. A percentage is null where the mean size is within the margin. Agreement between methods doesn't show that they're right.", "quantities": [{"quantity": "the static energy of sublimation, in kJ/mol", "methods_and_checks": ["Plane-wave PAW DFT in VASP 6.6.1, at 520 eV, without spin–orbit coupling. rev-vdW-DF2 relaxed the crystal, with its cell and in its starting symmetry unless a mode at Γ proved clearly unstable, and the free molecule. r²SCAN-D4, r²SCAN+rVV10 and, in all but the dearest crystals, PBE0-D4 are single points on those structures. The compound is taken to stay this crystal and to evaporate whole: melting, other crystal forms, the loss of a ligand and decomposition weren't calculated, so a value doesn't show that it can be sublimed. In a check against measurements, rev-vdW-DF2 met our marks for enthalpies and temperatures, but missed our mark for changes between like compounds. They're mostly halides, carbonyls, cyclopentadienyls and β-diketonates, with no amide or alkoxide. Some vibrations, single points and gases' shapes were redone after its first scores. On 69 measured crystals the enthalpy's mean error was 13% in rev-vdW-DF2, 13% in r²SCAN-D4, 19% in r²SCAN+rVV10 and 11% in PBE0-D4, with biases of +8%, +3%, +17% and +3%. Part of that is the measurements', as two of one compound differ by 13% on average, in the 39 that have several. In rev-vdW-DF2 the change between 92 like pairs was off by 14 kJ/mol (81% of its mean size), with the right sign in 40 of the 53 changes of 10 kJ/mol or more. On 29, the kelvins at which a measured pressure is reached were off by 8%, 12%, 8% and 12%, in that order of methods, and the pressures by a mean 1.0, 1.6, 1.0 and 1.7 powers of ten. For the 16 metal-organics, hypothetical packings included, log10 of the calculated pressure over the measured one averaged +1.2, +1.9, +0.1 and +2.4, and 9 M(acac)3's entropies of sublimation were 12 to 20% too high, which r²SCAN+rVV10's high enthalpies offset. Hypothetical packings were off by 24% in 25 enthalpies and 15% in 6 temperatures, in rev-vdW-DF2. The worst temperature, ZrBr4's, was off by -44%."], "members": [{"member": "Cu(C7H11N2)2 (C7H11N2 is CC([NH-])=CC1=NCCC1) in P-1, COD 4119100", "rev-vdW-DF2": 144.8, "r²SCAN-D4": 137.9, "r²SCAN+rVV10": 153.0, "PBE0-D4": 130.4}, {"member": "Cu(C8H13N2)2 (C8H13N2 is CN=C(C)C=C1CCC[N-]1) in Pbca, COD 4119098", "rev-vdW-DF2": 143.9, "r²SCAN-D4": 135.2, "r²SCAN+rVV10": 151.1, "PBE0-D4": 127.8}, {"member": "Cu(C8H15N2)2 (C8H15N2 is CC[N-]C(C)=CC(C)=NC) in P-1, COD 4119094", "rev-vdW-DF2": 134.4, "r²SCAN-D4": 122.2, "r²SCAN+rVV10": 137.9, "PBE0-D4": 114.7}, {"member": "Cu(C9H13N2)2 (C9H13N2 is C(=C1CCC[N-]1)C1=NCCC1) in C2/c, COD 4119102", "rev-vdW-DF2": 143.2, "r²SCAN-D4": 131.8, "r²SCAN+rVV10": 147.0, "PBE0-D4": 131.0}, {"member": "Cu(C9H15N2)2 (C9H15N2 is CCN=C(C)C=C1CCC[N-]1) in C2/c, COD 4119099", "note": "Free Cu(C9H15N2)2 has 1 mode under 15 cm⁻¹ in size. Unless it's only a group's turning, such a mode swings too far in the harmonic model, and each may overstate the pressure two to four times.", "rev-vdW-DF2": 140.0, "r²SCAN-D4": 127.2, "r²SCAN+rVV10": 143.2, "PBE0-D4": 121.9}, {"member": "Cu(C10H19N2)2 (C10H19N2 is C[N-]C(C)=CC(C)=NCC(C)C) in C2/c, COD 4119095", "rev-vdW-DF2": 136.1, "r²SCAN-D4": 124.1, "r²SCAN+rVV10": 143.1, "PBE0-D4": 114.8}, {"member": "Cu(C13H15N2)2 (C13H15N2 is C[N-]C(=CC1=NCCC1)c1ccccc1) in Iba2, COD 4119101", "note": "The crystal has no energy in PBE0-D4, whose run failed.", "rev-vdW-DF2": 166.0, "r²SCAN-D4": 160.1, "r²SCAN+rVV10": 175.8}, {"member": "Cu(C13H17N2)2 (C13H17N2 is CCN=C(C)C=C([N-]C)c1ccccc1) in P-1, COD 4119096", "rev-vdW-DF2": 164.8, "r²SCAN-D4": 152.9, "r²SCAN+rVV10": 170.0, "PBE0-D4": 148.2}, {"member": "Cu(C5H2F7N2)2 (C5H2F7N2 is N=C(C(F)=C([NH-])C(F)(F)F)C(F)(F)F) in P-1, COD 4330574", "rev-vdW-DF2": 117.7, "r²SCAN-D4": 124.1, "r²SCAN+rVV10": 147.6}, {"member": "Cu(C5H2F7N2)2 (C5H2F7N2 is N=C(C(F)=C([NH-])C(F)(F)F)C(F)(F)F) in P2_1/c, COD 4330572", "rev-vdW-DF2": 123.0, "r²SCAN-D4": 132.4, "r²SCAN+rVV10": 159.9, "PBE0-D4": 112.1}, {"member": "Cu(C5H2F7N2)2 (C5H2F7N2 is N=C(C(F)=C([NH-])C(F)(F)F)C(F)(F)F) in P2_1/c, COD 4330575", "rev-vdW-DF2": 116.7, "r²SCAN-D4": 122.8, "r²SCAN+rVV10": 146.2}, {"member": "Cu(C5H2F7N2)2 (C5H2F7N2 is N=C(C(F)=C([NH-])C(F)(F)F)C(F)(F)F) in P4_2/n, COD 4330577", "rev-vdW-DF2": 111.1, "r²SCAN-D4": 119.1, "r²SCAN+rVV10": 140.9, "PBE0-D4": 107.6}, {"member": "Cu(C15H21N2)2 (C15H21N2 is CN=C(C=C(C)[N-]CC(C)C)c1ccccc1) in C2/c, COD 4119097", "rev-vdW-DF2": 178.0, "r²SCAN-D4": 164.1, "r²SCAN+rVV10": 186.3, "PBE0-D4": 157.1}, {"member": "Cu(C4H2Cl6N3)2 (C4H2Cl6N3 is N=C(N=C([NH-])C(Cl)(Cl)Cl)C(Cl)(Cl)Cl) in P-1, COD 2236056", "note": "Free Cu(C4H2Cl6N3)2 has 4 modes under 15 cm⁻¹ in size. Unless it's only a group's turning, such a mode swings too far in the harmonic model, and each may overstate the pressure two to four times.", "rev-vdW-DF2": 175.6, "r²SCAN-D4": 158.0, "r²SCAN+rVV10": 184.3, "PBE0-D4": 163.9}], "agreement": {"margin": 2.0, "all methods": {"on_each_member's_sign": {"agree": 14, "disagree": 0}, "on_each_pair's_order": {"agree": 67, "disagree": 16, "too_close_to_tell": 8}}, "r²SCAN-D4 against rev-vdW-DF2": {"on_each_member's_sign": {"agree": 14, "disagree": 0}, "on_each_pair's_order": {"agree": 76, "disagree": 4, "too_close_to_tell": 11}, "mean_difference": -5.96, "mean_absolute_difference_as_percent_of_the_mean_size": 7.2, "mean_absolute_difference_in_changes_between_members_as_percent_of_their_mean_size": 40.5}, "r²SCAN+rVV10 against rev-vdW-DF2": {"on_each_member's_sign": {"agree": 14, "disagree": 0}, "on_each_pair's_order": {"agree": 68, "disagree": 13, "too_close_to_tell": 10}, "mean_difference": 13.6, "mean_absolute_difference_as_percent_of_the_mean_size": 9.6, "mean_absolute_difference_in_changes_between_members_as_percent_of_their_mean_size": 49.5}, "PBE0-D4 against rev-vdW-DF2": {"on_each_member's_sign": {"agree": 11, "disagree": 0}, "on_each_pair's_order": {"agree": 50, "disagree": 1, "too_close_to_tell": 4}, "mean_difference": -15.0, "mean_absolute_difference_as_percent_of_the_mean_size": 10.4, "mean_absolute_difference_in_changes_between_members_as_percent_of_their_mean_size": 25.4}}}, {"quantity": "the temperature at which the crystal's vapour pressure is 133 Pa, in K", "methods_and_checks": ["Plane-wave PAW DFT in VASP 6.6.1, at 520 eV, without spin–orbit coupling. rev-vdW-DF2 relaxed the crystal, with its cell and in its starting symmetry unless a mode at Γ proved clearly unstable, and the free molecule. r²SCAN-D4, r²SCAN+rVV10 and, in all but the dearest crystals, PBE0-D4 are single points on those structures. The compound is taken to stay this crystal and to evaporate whole: melting, other crystal forms, the loss of a ligand and decomposition weren't calculated, so a value doesn't show that it can be sublimed. Every method shares rev-vdW-DF2's harmonic vibrations. The crystal has no thermal expansion or disorder, which overstates the entropy of sublimation and the pressure. The gas is ideal, with one conformer and any mirror image. Above its melting point the real pressure is the liquid's, which is lower. In a check against measurements, rev-vdW-DF2 met our marks for enthalpies and temperatures, but missed our mark for changes between like compounds. They're mostly halides, carbonyls, cyclopentadienyls and β-diketonates, with no amide or alkoxide. Some vibrations, single points and gases' shapes were redone after its first scores. On 69 measured crystals the enthalpy's mean error was 13% in rev-vdW-DF2, 13% in r²SCAN-D4, 19% in r²SCAN+rVV10 and 11% in PBE0-D4, with biases of +8%, +3%, +17% and +3%. Part of that is the measurements', as two of one compound differ by 13% on average, in the 39 that have several. In rev-vdW-DF2 the change between 92 like pairs was off by 14 kJ/mol (81% of its mean size), with the right sign in 40 of the 53 changes of 10 kJ/mol or more. On 29, the kelvins at which a measured pressure is reached were off by 8%, 12%, 8% and 12%, in that order of methods, and the pressures by a mean 1.0, 1.6, 1.0 and 1.7 powers of ten. For the 16 metal-organics, hypothetical packings included, log10 of the calculated pressure over the measured one averaged +1.2, +1.9, +0.1 and +2.4, and 9 M(acac)3's entropies of sublimation were 12 to 20% too high, which r²SCAN+rVV10's high enthalpies offset. Hypothetical packings were off by 24% in 25 enthalpies and 15% in 6 temperatures, in rev-vdW-DF2. The worst temperature, ZrBr4's, was off by -44%."], "members": [{"member": "Cu(C7H11N2)2 (C7H11N2 is CC([NH-])=CC1=NCCC1) in P-1, COD 4119100", "rev-vdW-DF2": 450.0, "r²SCAN-D4": 427.0, "r²SCAN+rVV10": 477.0, "PBE0-D4": 402.0}, {"member": "Cu(C9H15N2)2 (C9H15N2 is CCN=C(C)C=C1CCC[N-]1) in C2/c, COD 4119099", "note": "Free Cu(C9H15N2)2 has 1 mode under 15 cm⁻¹ in size. Unless it's only a group's turning, such a mode swings too far in the harmonic model, and each may overstate the pressure two to four times.", "rev-vdW-DF2": 436.0, "r²SCAN-D4": 394.0, "r²SCAN+rVV10": 446.0, "PBE0-D4": 377.0}, {"member": "Cu(C5H2F7N2)2 (C5H2F7N2 is N=C(C(F)=C([NH-])C(F)(F)F)C(F)(F)F) in P-1, COD 4330574", "rev-vdW-DF2": 382.0, "r²SCAN-D4": 404.0, "r²SCAN+rVV10": 485.0}, {"member": "Cu(C5H2F7N2)2 (C5H2F7N2 is N=C(C(F)=C([NH-])C(F)(F)F)C(F)(F)F) in P2_1/c, COD 4330572", "rev-vdW-DF2": 377.0, "r²SCAN-D4": 407.0, "r²SCAN+rVV10": 496.0, "PBE0-D4": 342.0}, {"member": "Cu(C5H2F7N2)2 (C5H2F7N2 is N=C(C(F)=C([NH-])C(F)(F)F)C(F)(F)F) in P2_1/c, COD 4330575", "rev-vdW-DF2": 384.0, "r²SCAN-D4": 406.0, "r²SCAN+rVV10": 487.0}, {"member": "Cu(C5H2F7N2)2 (C5H2F7N2 is N=C(C(F)=C([NH-])C(F)(F)F)C(F)(F)F) in P4_2/n, COD 4330577", "rev-vdW-DF2": 391.0, "r²SCAN-D4": 421.0, "r²SCAN+rVV10": 503.0, "PBE0-D4": 378.0}, {"member": "Cu(C15H21N2)2 (C15H21N2 is CN=C(C=C(C)[N-]CC(C)C)c1ccccc1) in C2/c, COD 4119097", "rev-vdW-DF2": 462.0, "r²SCAN-D4": 424.0, "r²SCAN+rVV10": 485.0, "PBE0-D4": 405.0}, {"member": "Cu(C4H2Cl6N3)2 (C4H2Cl6N3 is N=C(N=C([NH-])C(Cl)(Cl)Cl)C(Cl)(Cl)Cl) in P-1, COD 2236056", "note": "Free Cu(C4H2Cl6N3)2 has 4 modes under 15 cm⁻¹ in size. Unless it's only a group's turning, such a mode swings too far in the harmonic model, and each may overstate the pressure two to four times.", "rev-vdW-DF2": 527.0, "r²SCAN-D4": 472.0, "r²SCAN+rVV10": 554.0, "PBE0-D4": 490.0}], "agreement": {"margin": 5.0, "all methods": {"on_each_member's_sign": {"agree": 8, "disagree": 0}, "on_each_pair's_order": {"agree": 12, "disagree": 11, "too_close_to_tell": 5}}, "r²SCAN-D4 against rev-vdW-DF2": {"on_each_member's_sign": {"agree": 8, "disagree": 0}, "on_each_pair's_order": {"agree": 19, "disagree": 4, "too_close_to_tell": 5}, "mean_difference": -6.75, "mean_absolute_difference_as_percent_of_the_mean_size": 7.7, "mean_absolute_difference_in_changes_between_members_as_percent_of_their_mean_size": 69.7}, "r²SCAN+rVV10 against rev-vdW-DF2": {"on_each_member's_sign": {"agree": 8, "disagree": 0}, "on_each_pair's_order": {"agree": 13, "disagree": 11, "too_close_to_tell": 4}, "mean_difference": 65.5, "mean_absolute_difference_as_percent_of_the_mean_size": 15.4, "mean_absolute_difference_in_changes_between_members_as_percent_of_their_mean_size": 89.3}, "PBE0-D4 against rev-vdW-DF2": {"on_each_member's_sign": {"agree": 6, "disagree": 0}, "on_each_pair's_order": {"agree": 13, "disagree": 0, "too_close_to_tell": 2}, "mean_difference": -41.5, "mean_absolute_difference_as_percent_of_the_mean_size": 9.4, "mean_absolute_difference_in_changes_between_members_as_percent_of_their_mean_size": 31.4}}}]}